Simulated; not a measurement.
{"formula": "C4H4N8O2", "space_group": "P2_1/c", "property": "Bader charges", "method": {"name": "r²SCAN+rVV10, with Bader's analysis of the density", "program": "our DFT code", "known_error": "In our tests on over 100 crystals, our DFT code's and VASP's mean charges of an element differed by 0.01 e in the median, and by about 0.3 e at most, in perchlorates, where our DFT code's match a calculation with all the electrons."}, "notes": ["Sites are numbered by element in the order of the structure's list, and are given only where an element's atoms differ by 0.05 e or more.", "A Bader charge is not an oxidation state: in a salt it's usually smaller, and in an alloy it also counts how the atoms share the space.", "Our own script averages the atoms' charges, and gives any maximum of the density on a bond between two like atoms of a non-metal or metalloid to those atoms.", "The remaining notes are on the crystal's structure and ground state.", "In a crystal of molecules, the gap in r²SCAN+rVV10 was typically 35 to 45% narrower than by G₀W₀ in our tests."], "values": {"mean_charges_e": {"C": 1.52, "H": 0.37, "O": -1.24, "N": -0.63}, "charges_of_unlike_sites_e": {"C1": 1.95, "C2": 1.09, "H1": 0.55, "H2": 0.19, "N1": -0.88, "N2": -0.76, "N3": -0.88, "N4": -0.01}, "mean_basin_volumes_Å3": {"C": 6.1, "H": 3.8, "O": 17.7, "N": 12.0}}, "structure": {"cell": {"a": 7.575, "b": 6.288, "c": 7.656, "beta": 108.13}, "sites": [["C", "4e", 0.2151, 0.1411, 0.1578], ["C", "4e", 0.2774, 0.706, 0.6208], ["H", "4e", 0.0051, 0.0486, 0.2706], ["H", "4e", 0.3381, 0.6527, 0.0845], ["O", "4e", 0.2179, 0.1652, 0.6558], ["N", "4e", 0.1074, 0.0039, 0.2171], ["N", "4e", 0.1448, 0.7052, 0.694], ["N", "4e", 0.3281, -0.0008, 0.0958], ["N", "4e", 0.4588, 0.0744, 0.0251]], "relaxed_in": "r²SCAN+rVV10", "starting_structure": "a measured one from the Crystallography Open Database"}, "ground_state": {"method": "r²SCAN+rVV10", "program": "our DFT code", "energy_above_hull_meV_per_atom": 351, "magnetic_order": "none"}, "run_times": {"this_property": ["Our DFT code, r²SCAN+rVV10 single point with Bader charges (36 atoms, 120 k-points): 18 s on 16 vCPUs (AMD EPYC)."]}}